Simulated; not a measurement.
{"step": "SiHF3* → SiF3* + H*", "face": "PtSi(011)", "about": "Part of a network of reactions for the thermal atomic layer deposition of PtSi on itself. The slab was cut from the crystal at rev-vdW-DF2's lattice (a = 5.657, b = 3.626, c = 5.967 Å), and is 8.2 Å thick, with its lowest 50% of atoms held and Si outermost. In rev-vdW-DF2 it had the lowest surface energy of 37 endings of 9 low-index faces that aren't polar, each in its smallest cell, at chemical potentials midway between those of the film's equilibria with its two neighbouring solids. In rev-vdW-DF2's tests of this slab with Cl, CO and an adatom, a finer k-mesh than the energies' moved an energy of adsorption by up to 0.02 eV (1.4%), and more held layers by 0.11 eV (9.7%), where the percentages are of those energies' mean size.", "method": "Plane-wave PAW DFT in our DFT code. rev-vdW-DF2 made the structures and vibrations, from starts that learned potentials proposed, and r²SCAN+rVV10, optB88-vdW and RPBE are single points on those structures. optB88-vdW is close kin to rev-vdW-DF2, so their agreement shows little, and RPBE has no dispersion, so it binds large fragments too weakly. A star marks what is adsorbed. Each fragment is alone in its cell on a clean face, where a film that grows is crowded and rough. Energies are electronic, with no zero-point energy unless they say so. The slab is Pt48Si48, with its lowest 48 atoms held, in a cell of 1.58 nm² by 27.5 Å, with a dipole correction. Its k-mesh is 2×2 shifted for structures and 2×2 shifted for energies, which are extrapolated from a Gaussian smearing of 0.2 eV. Each energy had a search for lower electronic states. rev-vdW-DF2's also tested for a magnet, and the other methods have spin only where it found one. Wavenumbers are with the slab held still, so by the reduced mass the stretch of a bond to one of its atoms is too low, by up to about half where that atom is much the lighter. Reactants and products are each at their lowest found, and apart, from runs that aren't among those timed here. For a metal complex that any cycle doses, a whole silane, H2, O2, O3 and N2O, that is only among the forms in which it lands from the gas. Free molecules and solids were relaxed in rev-vdW-DF2 too, in cells and meshes of their own, and each method has one cutoff for them and the slab. Atoms count as bonded within 1.22 times the sum of their covalent radii plus 0.1 Å, and hollows of different stacking aren't told apart.", "search": "The learned potential PET-MAD began 18 scans and 40 guesses with the bonds half made, and refined the lowest, which it also tried at 24 other places. Another learned potential climbed from 32 copies of the lowest tops. DFT tried 4 of the lowest paths, and a lower one may exist. Moves between sites and conformers are taken to be faster than the step. One calculator jumped between all these structures, which is the likely cause of any warning on its trajectory's energy.", "known_errors": ["Against 15 barriers of small molecules on Ru, Rh, Ir and NiAl, derived from measurements (three are those of functionals that match molecular beams, one of them RPBE), the mean absolute error was 0.41 eV (46% of the mean size) in rev-vdW-DF2, 0.50 (55%) in r²SCAN+rVV10, 0.35 (39%) in optB88-vdW and 0.16 (18%) in RPBE. On average rev-vdW-DF2 put the 7 from the gas 0.56 eV (77%) too low, the 5 splittings on the surface 0.29 eV (31%) too low and the 3 recombinations 0.28 eV (22%) too high. In rev-vdW-DF2, 29 differences between them of over 0.2 eV (0.87 on average) were 58% off, and 86% had the right sign. So rev-vdW-DF2 missed our pass mark (0.2 eV and 25%, with differences under 50% off and 85% right in sign). RPBE met it. Trends between faces are barely tested. No measured case had a halogen, a precursor or a large ligand, or was on Mo or a silicide.", "A random 162 steps were searched again on PET-MAD alone, about three times as hard and from another seed. In rev-vdW-DF2 its top was over 0.1 eV lower (about 14% of a typical barrier) in 24, and that much higher in 11. Only 10 of the lower ones were converged saddles that lead to the products, and those were at most 0.5 eV lower.", "As a test of the program alone, VASP made r²SCAN+rVV10 single points on the same structures for 1099 steps of smaller fragments without spin. Its barriers differed from our DFT code's by a mean 0.004 eV (0.6% of their mean size), and by at most 0.03."], "outcome": "The top is a saddle that was converged on DFT's forces, with a negative curvature along its mode. DFT relaxations from its two sides gave the structures before and after it. Those could stop at 0.05 eV/Å, so either may be a shelf and no true minimum.", "top_above_the_reactants_eV": {"rev-vdW-DF2": 0.4, "r²SCAN+rVV10": 0.35, "optB88-vdW": 0.47, "RPBE": 0.44, "range": "0.12 eV, 29% of their mean size (0.12 eV without RPBE)"}, "top_above_the_free_molecule_eV": {"rev-vdW-DF2": 0.18, "r²SCAN+rVV10": 0.08, "optB88-vdW": 0.17, "RPBE": 0.54, "range": "0.46 eV, 190% of their mean size (0.10 eV without RPBE)", "signs": "agree"}, "reaction_energy_eV": {"rev-vdW-DF2": -1.18, "r²SCAN+rVV10": -1.47, "optB88-vdW": -1.13, "RPBE": -1.13, "range": "0.34 eV, 28% of their mean size (0.34 eV without RPBE)", "signs": "agree"}, "rates": {"about": "By transition-state theory, at kT/h over the highest in free energy of the top and the two sides, with no tunnelling, diffusion or count of equivalent paths. Where two fragments meet, a constant is per site, and is to be multiplied by both coverages. The adsorbate's atoms vibrate harmonically on a rigid slab, with imaginary modes and those under 50 cm⁻¹ raised to that, which understates the entropy of what is loosely bound.", "°C": [200, 300, 400], "forward": {"rev-vdW-DF2_zero_point_change_to_the_top_eV": -0.09, "rev-vdW-DF2_prefactor_over_the_top_at_300_°C_per_s": "3.0e+11", "log10_rate_constant_per_s": {"rev-vdW-DF2": [8.2, 8.8, 9.2], "r²SCAN+rVV10": [8.7, 9.2, 9.6], "optB88-vdW": [7.5, 8.2, 8.7], "RPBE": [7.8, 8.5, 8.9], "range": [1.2, 1.0, 0.9], "range_without_RPBE": [1.2, 1.0, 0.9]}}, "backward": {"rev-vdW-DF2_zero_point_change_to_the_top_eV": -0.07, "rev-vdW-DF2_prefactor_over_the_top_at_300_°C_per_s": "4.8e+12", "log10_rate_constant_per_s": {"rev-vdW-DF2": [-3.5, -0.6, 1.4], "r²SCAN+rVV10": [-6.0, -2.7, -0.4], "optB88-vdW": [-3.7, -0.8, 1.2], "RPBE": [-3.3, -0.5, 1.5], "range": [2.7, 2.2, 1.9], "range_without_RPBE": [2.5, 2.1, 1.8]}}, "from_the_gas": {"about": "Of an ideal gas that is trapped at every collision, and then either leaves or takes this step, on 15 sites a nm².", "collisions_per_site_and_s_at_10_Pa": [8700.0, 7900.0, 7300.0], "log10_chance_per_collision": {"rev-vdW-DF2": [-5.1, -4.7, -4.4], "r²SCAN+rVV10": [-4.1, -3.9, -3.7], "optB88-vdW": [-5.0, -4.6, -4.3], "RPBE": [-8.9, -7.9, -7.1], "range": [4.8, 4.0, 3.4], "range_without_RPBE": [1.0, 0.8, 0.7]}}}, "in_rev-vdW-DF2": {"apart": {"SiHF3*": "no bond to the slab", "SiF3*": "Si to 1 Si", "H*": "H to 1 Si"}, "along_the_path": {"before": {"eV_against_the_top_on_the_structures_mesh": -0.37, "parting_Si2–H3_Å": 1.47, "bonded": "no bond to the slab"}, "top": {"eV_against_the_top_on_the_structures_mesh": 0.0, "parting_Si2–H3_Å": 1.65, "bonded": "Si to 1 Si; H to 1 Si"}, "after": {"eV_against_the_top_on_the_structures_mesh": -1.59, "parting_Si2–H3_Å": 4.05, "bonded": "Si to 1 Si; H to 1 Si"}}, "at_the_top": {"bonds_to_the_slab_Å": {"Si2–Si(s)": [2.68], "H3–Si(s)": [1.85]}, "own_bonds_Å": {"F1–Si2": 1.61, "Si2–H3": 1.65, "Si2–F4": 1.61, "Si2–F5": 1.6}, "bader_charge_e": -0.29, "bader_charges_e": {"F1": -0.86, "Si2": 2.77, "H3": -0.51, "F4": -0.84, "F5": -0.85}, "work_function_eV": {"clean": 5.07, "with_it": 5.6}, "largest_move_of_a_slab_atom_Å": 0.15, "wavenumbers_cm-1": "152i 22 25 54 130 147 261 311 355 584 699 805 840 894 1190", "structure_Å": "F1 0.00 0.00 2.30; Si2 1.51 -0.54 2.44; H3 2.73 0.03 1.49; F4 2.06 0.38 3.64; F5 1.54 -2.00 3.11; Si(s) 1.27 -1.68 0.02; Si(s) 3.57 0.72 -0.01"}}, "notes": ["SiHF3* is taken as it lands from the gas, with no full bond from its Si to the slab. A form with one may be much lower, and may be the one in which it lands on another face.", "In RPBE the reactant lies above the free molecule at this structure, so that method's rates here mean little."], "run_times": ["a search for a fragment's poses with the learned potential PET-MAD (101 atoms): 485 s on 16 vCPUs (AMD EPYC).", "a search for a step's saddles with the learned potential PET-MAD (101 atoms): 1,328 s on 16 vCPUs (AMD EPYC).", "rev-vdW-DF2 search for a saddle and its ends in our DFT code, with the learned potential PET-MAD choosing the steps, 2 runs (101 atoms): 1,433 to 1,811 s each on 16 vCPUs (AMD EPYC).", "rev-vdW-DF2 relaxation of a slab in our DFT code (96 atoms): 43 s on 16 vCPUs (AMD EPYC).", "rev-vdW-DF2 single point on a slab in our DFT code, with a search for lower electronic states, 3 runs (96 to 101 atoms): 36 to 480 s each on 16 vCPUs (AMD EPYC, Intel Xeon).", "r²SCAN+rVV10 single point on a slab in our DFT code, with a search for lower electronic states, 2 runs (96 to 101 atoms): 139 to 159 s each on 16 vCPUs (AMD EPYC).", "optB88-vdW single point on a slab in our DFT code, with a search for lower electronic states, 2 runs (96 to 101 atoms): 39 to 52 s each on 16 vCPUs (AMD EPYC).", "RPBE single point on a slab in our DFT code, with a search for lower electronic states, 2 runs (96 to 101 atoms): 25 to 67 s each on 16 vCPUs (AMD EPYC, Intel Xeon).", "searches for saddles and their ends with a learned potential, and not DFT (101 atoms): 9 s on one shared H100.", "rev-vdW-DF2 force constants of an adsorbate by finite differences in our DFT code (101 atoms): 913 s on 16 vCPUs (AMD EPYC)."]}